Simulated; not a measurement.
{"formula": "HfFe4Zn", "space_group": "F-43m", "property": "optical response and colour of a metal", "method": {"name": "r²SCAN", "program": "dft", "known_error": "In our tests on 21 metals, its reflectance near 633 nm missed the measured one by 4 percentage points in the median, but by 19 to 28 in copper, TiN and AuAl₂, and in an earlier test by 38 in VN."}, "notes": ["The spectrum is that of independent particles, without local fields or spin–orbit coupling. The free electrons' damping isn't calculated, but taken as 0.1 eV. The transitions between bands are smeared by 0.1 eV, and their lifetimes, which would smooth peaks and dips, are left out.", "A reflectance is a flat surface's at normal incidence, and the colour is that of its mirror reflection in daylight. They and ε are means over polarisations. The film is free-standing and has that mean ε, and the sunlight is AM1.5G. The sphere is far smaller than the wavelength, and a value for a range is a mean over photon energy. The dip is the lowest clear local minimum from 390 to 750 nm, and its place is only rough.", "These are the figures of the magnetic order that is given, and can change much with that order. The plasma energy and colour can be far off if the moments are false.", "The lowest plasmon is taken as the first energy at which ε₁ rises through zero with an ε₂ under 2, or under 5 if that zero is sharp. The strongest peak of energy loss can lie far higher. Over 8 eV ε₁ often grazes zero, so the plasmon can be many eV wide, and another zero could have counted. Its energy hasn't been tested against measurement.", "The remaining notes are on the crystal's structure and ground state.", "r²SCAN puts the magnetic metals Cr, Fe and Co too low in energy beside many of their compounds, so one that has been made can seem unstable, most of all where that element is among its competing phases.", "r²SCAN can give a metal moments that are too large, or that the real one lacks, and can choose the wrong order."], "values": {"unscreened_plasma_energy_of_free_electrons_eV": 3.68, "lowest_plasmon_eV": 16.18, "interband_onset_eV": null, "reflectance_percent": {"450 nm": 48, "550 nm": 58, "633 nm": 53, "650 nm": 55}, "permittivity_at_633_nm": {"ε1": -1.1, "ε2": 18}, "dip_in_reflectance": {"wavelength_nm": 620, "reflectance_percent": 53}, "interband_ε2": {"0.5 eV": 78, "0.75 eV": 88, "1 eV": 47, "1.25 eV": 38, "1.5 eV": 30, "2 eV": 19, "3 eV": 14, "5 eV": 9.0}, "plasmonic_quality_−ε1/ε2_at_633_nm": 0.06, "colour_CIELAB": {"L*": 80, "a*": -6, "b*": 6, "C*": 9}, "sunlight_absorbed_by_an_opaque_piece_percent": 38, "daylight_through_a_10_nm_film_percent": 22, "absorption_of_a_small_sphere_in_water_um2_per_um3": {"400 to 700 nm": 16, "700 to 1350 nm": 4.4}, "mean_interband_ε2_from_800_to_2500_nm": 58}, "structure": {"cell": {"a": 6.882}, "sites": [["Hf", "4a", 0, 0, 0], ["Fe", "16e", 0.6255, 0.6255, 0.6255], ["Zn", "4c", 0.25, 0.25, 0.25]], "relaxed_in": "r²SCAN", "starting_structure": "a calculated one from the Alexandria database"}, "ground_state": {"method": "r²SCAN", "program": "dft", "energy_above_hull_meV_per_atom": 86, "magnetic_order": "ferrimagnetic"}, "notes_on_the_results": {"notes": ["The mean ε₁ first rises through zero at 0.39 eV, but with an ε₂ of 81 that is too damped to count as a plasmon. The lowest zero that is sharp, or has little loss, is the plasmon at 16.18 eV.", "Up to 8 eV, the mean ε₂ of the transitions between bands has a local peak of 100 at 0.6 eV. It is already over 1 at 0.3 eV, the lowest energy that is looked at, so no onset is given. A clear window, in which it stays under 1 just above the plasmon, is looked for only where the plasmon lies under 5 eV.", "The absorption of a small sphere of it in water has no strong, clear peak between 0.5 and 5 eV, but rises to 59 μm² per μm³ by 5 eV. The sphere's plasmon needs ε₁ near −3.5 and a small ε₂."]}, "run_times": {"this_property": ["r²SCAN single point with independent-particle optics (6 atoms, 10×10×10 k-mesh, 108 bands, k·p interpolation between the k-points, spin-polarised): 75 s on 4 vCPUs (AMD EPYC)."]}}